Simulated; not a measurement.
{"material": "VSi₂ on AlP(001)", "family": "semiconductors under one contact", "design": {"semiconductor": "AlP", "face": "(001)", "contact": "VSi2"}, "name": "VSi₂ on AlP(001)", "semiconductor": "AlP", "semiconductor_face": "(001)", "contact": "VSi2", "contact_structure": "CrSi₂ type", "contact_space_group": "P6_222", "spin": "none, so any magnetic order is left out", "terminating_element": null, "segregated_element": null, "method": "Periodic cells of alternating semiconductor and contact, each with two interfaces and its own orientation of the contact, which takes the strain. The learned potential PET-MAD chose each cell's endings and arrangement. Our DFT code then relaxed all but the semiconductor's middle in r²SCAN (PAW, 480 eV). A barrier joins r²SCAN's Fermi level to the bulk's HSE06 band edges through the electrostatic potential in that middle, with spin–orbit coupling in the valence edge. It and the interface energy are means of the cell's two interfaces. The interface energy is against the bulk semiconductor and the strained contact, whose strain energy is the learned potential's, at the chemical potentials given, and against the pure element for any added atoms. A relaxation has settled once its forces are under 0.12 eV/Å and the next step promises under 0.03 eV, or once they are under 0.35 eV/Å and two steps have gained under 0.03 eV.", "check_against_measurements": {"summary": "The calculated electron barriers were compared with 84 published values, for cleanly laid metals and a few silicides on 16 semiconductors, and their difference between two semiconductors under one contact was 0.42 eV off (root mean square), or 0.38 eV without two partly finished cases. Diamond, SiC, GaN and ZnO were then set aside, as their barriers had been 0.6 to 1.2 eV off in separate checks of changing the contact, and on the other eleven it was 0.30 eV off, against 0.58 eV for predicting none, with barriers that were 0.16 eV too low on average, and nearly 0.4 eV on ZnS, ZnTe and CdTe. The difference between two contacts on one III–V crystal was worse than predicting none, and so was that between two nitrides or other such compounds on Si or Ge. On Ge, counting a later comparison, six of the seven contacts that were calculated under 0.35 eV measure 0.49 to 0.60. The ordered alloys, InAs, GaSb, AlSb, AlP, BP, BAs, BeTe, CdSe, the polar faces of CdS, compound contacts on any of these but Si and Ge, hole barriers, interface energies and the effect of changing the face are unchecked.", "properties": {"electron barrier": {"bar": "missed, with an error in a change of 0.42 eV, against a bar of 0.40 and 1.50 for predicting no change, once two partly finished cases are counted", "least_change_taken_as_resolved": "0.45 eV"}}, "failed": {"a barrier's change between two contacts on one III–V crystal": "an error in a change of 0.22 eV, against a bar of 0.40 and 0.17 for predicting no change", "a barrier's change between two nitrides or other such compounds on Si or Ge": "an error in a change of 0.36 eV, against a bar of 0.40 and 0.26 for predicting no change"}}, "notes": ["every interface is clean and at 0 K; the search lets the outer 3 to 4 Å of each crystal mix, which for a reactive metal can take up most or all of the contact, as that may be only 11 Å thick", "the search is short and can miss the lowest arrangement, and the barriers have no image lowering or band bending", "the k-mesh is shifted to leave out the zone's centre, so states at a band's very edge aren't sampled; a negative barrier means that the Fermi level lies in the band, and its size is rough", "VASP supplied the band edges' small steps from the k-mesh to the true extrema, and the spin–orbit shift"], "caution": "Some of these results are doubtful; see the notes after them.", "electron_barrier_eV": 0.66, "hole_barrier_eV": 1.59, "hse06_band_gap_eV": 2.26, "interface_energy_J_per_m2": 1.84, "values_are": "means over the cells", "cells_without_a_result": 0, "barrier_standard_error_eV": 0.13, "barrier_standard_error_is": "from the difference between a cell's two interfaces", "chemical_potentials_against_the_elements_eV": {"Al": -0.75, "P": -0.75, "V": -0.7, "Si": -0.35}, "cells": [{"contact_face": "(0001)", "contact_strains_percent": [2.5, -1.4], "area_angstrom2": 89.8, "formula": "Al48P54Si81V42", "electron_barrier_eV": 0.47, "hole_barrier_eV": 1.79, "interface_energy_J_per_m2": 1.95, "k_mesh": [4, 2, 1], "largest_force_eV_per_angstrom": 0.075, "relaxation_settled": true, "thickest_mixed_layer_angstrom": 0.0, "contact_atoms": 123, "contact_atoms_over_3.6_angstrom_from_the_semiconductors": 90, "structure_from_the_learned_potential": {"lattice_angstrom": [[-7.738, 0.0, 0.0], [-3.869, -11.608, 0.0], [3.801, 1.488, 40.877]], "species": ["Si", "Si", "V", "Si", "V", "Si", "V", "Si", "Si", "Si", "Si", "V", "V", "Si", "Si", "V", "Si", "V", "V", "Si", "Si", "Si", "Si", "Si", "V", "Si", "Si", "V", "Si", "Si", "Si", "P", "P", "P", "V", "P", "P", "P", "Al", "Al", "Al", "Al", "Al", "Al", "P", "P", "P", "P", "P", "P", "Al", "Al", "Al", "Al", "Al", "Al", "P", "P", "P", "P", "P", "P", "Al", "Al", "Al", "Al", "Al", "Al", "P", "P", "P", "P", "P", "P", "Al", "Al", "Al", "Al", "Al", "Al", "P", "P", "P", "P", "P", "P", "Al", "Al", "Al", "Al", "Al", "Al", "P", "P", "P", "P", "P", "P", "Al", "Al", "Al", "Al", "Al", "Al", "P", "P", "P", "P", "P", "P", "Al", "Al", "Al", "Al", "Al", "Al", "P", "P", "P", "P", "P", "P", "Al", "Al", "Al", "Al", "Al", "Al", "P", "P", "P", "P", "P", "V", "P", "Si", "Si", "Si", "Si", "V", "V", "Si", "Si", "Si", "Si", "Si", "Si", "V", "V", "V", "V", "V", "Si", "Si", "Si", "V", "Si", "Si", "Si", "Si", "Si", "V", "V", "Si", "Si", "Si", "Si", "Si", "Si", "Si", "Si", "Si", "Si", "Si", "Si", "V", "V", "V", "V", "V", "V", "V", "V", "V", "V", "Si", "Si", "Si", "Si", "Si", "Si", "Si", "Si", "Si", "Si", "Si", "Si", "Si", "Si", "Si", "Si", "Si", "Si", "Si", "Si", "V", "V", "V", "V", "V", "Si", "Si", "Si", "Si", "Si", "Si", "Si", "Si", "Si", "Si", "V", "V", "V", "V", "V"], "cartesian_positions_angstrom": [[-6.37, -1.843, -14.609], [-1.235, -1.893, -14.608], [-3.81, -11.16, -14.588], [-5.074, -4.224, -14.59], [-7.669, -4.189, -14.582], [-2.508, -4.154, -14.57], [-3.803, -1.874, -14.566], [-5.124, -8.868, -14.553], [-10.233, -8.821, -14.554], [-8.979, -6.533, -14.556], [-6.356, -6.489, -14.554], [-3.803, -6.517, -14.551], [-7.68, -8.839, -14.53], [-8.965, -11.187, -14.523], [-6.373, -11.137, -14.517], [-7.675, -1.869, -12.526], [-6.282, -4.16, -12.511], [-3.822, -8.886, -12.486], [-7.659, -6.449, -12.485], [-5.175, -1.864, -12.492], [-9.043, -4.184, -12.467], [-2.431, -1.868, -12.489], [-10.256, -11.184, -12.449], [-6.402, -8.914, -12.438], [-3.803, -4.15, -12.441], [-5.084, -6.483, -12.434], [-2.456, -6.509, -12.428], [-7.668, -11.224, -12.385], [-5.085, -11.194, -12.41], [-9.035, -8.845, -12.403], [-7.59, -4.107, -10.642], [-3.838, -1.897, -10.522], [-3.978, -5.667, -10.401], [-7.667, -9.712, -10.395], [-5.762, -7.697, -10.443], [-3.93, -9.422, -10.227], [-7.71, -1.91, -10.134], [-7.776, -6.335, -10.107], [-9.65, -9.61, -8.96], [-5.71, -1.868, -8.923], [-1.983, -1.955, -8.931], [-2.062, -5.904, -8.913], [-5.814, -9.809, -8.86], [-5.804, -5.609, -8.852], [-5.79, -7.726, -7.602], [-1.96, -3.912, -7.582], [-9.629, -11.548, -7.567], [-1.95, -0.071, -7.483], [-5.78, -3.759, -7.464], [-9.707, -7.764, -7.49], [-7.736, -7.731, -6.179], [-7.77, -3.862, -6.158], [-3.89, -7.752, -6.151], [-3.836, -3.873, -6.13], [-3.885, 0.007, -6.131], [0.039, -0.003, -6.163], [-7.738, -5.804, -4.788], [-7.738, -1.935, -4.788], [-3.869, -5.804, -4.788], [-3.869, -1.935, -4.788], [-7.738, -9.673, -4.788], [-3.869, -9.673, -4.788], [-5.804, -9.673, -3.42], [-5.804, -5.804, -3.42], [-9.673, -9.673, -3.42], [-1.935, -5.804, -3.42], [-1.935, -1.935, -3.42], [-5.804, -1.935, -3.42], [-5.804, -7.738, -2.052], [-5.804, -3.869, -2.052], [-9.673, -7.738, -2.052], [-1.935, -3.869, -2.052], [-1.935, 0.0, -2.052], [-5.804, 0.0, -2.052], [-3.869, -11.608, -0.684], [-3.869, -7.738, -0.684], [-7.738, -11.608, -0.684], [-7.738, -7.738, -0.684], [-7.738, -3.869, -0.684], [-3.869, -3.869, -0.684], [-3.869, -9.673, 0.684], [-3.869, -5.804, 0.684], [-7.738, -9.673, 0.684], [-7.738, -5.804, 0.684], [-7.738, -1.935, 0.684], [-3.869, -1.935, 0.684], [-5.804, -1.935, 2.052], [-9.673, -9.673, 2.052], [-1.935, -1.935, 2.052], [-5.804, -9.673, 2.052], [-5.804, -5.804, 2.052], [-1.935, -5.804, 2.052], [-9.673, -11.608, 3.42], [-9.673, -7.738, 3.42], [-5.804, -11.608, 3.42], [-5.804, -7.738, 3.42], [-5.804, -3.869, 3.42], [-1.935, -3.869, 3.42], [-3.869, -3.869, 4.788], [-7.738, -11.608, 4.788], [-7.738, -3.869, 4.788], [-3.869, -11.608, 4.788], [-3.869, -7.738, 4.788], [-7.738, -7.738, 4.788], [-3.847, -1.923, 6.166], [-7.738, -9.673, 6.199], [-7.751, -1.935, 6.154], [-3.869, -9.673, 6.168], [-3.858, -5.803, 6.153], [-7.761, -5.816, 6.165], [-5.803, -5.881, 7.473], [-5.806, -1.857, 7.474], [-1.949, -5.824, 7.552], [-1.92, -1.916, 7.553], [-9.692, -9.691, 7.559], [-5.785, -9.656, 7.558], [-5.806, -3.869, 8.72], [-5.723, -11.598, 8.926], [-9.752, -7.748, 8.925], [-1.938, -3.871, 8.937], [-5.794, -0.018, 8.97], [-5.813, -7.721, 8.969], [-7.603, -3.872, 10.159], [-4.007, -3.868, 10.16], [-3.789, -0.036, 10.272], [-7.816, -7.703, 10.272], [-3.893, -7.689, 10.379], [-7.712, -0.046, 10.381], [-7.738, -9.674, 11.524], [-3.603, -2.045, 11.543], [-8.013, -5.696, 11.545], [-3.84, -5.674, 11.754], [-7.774, -2.06, 11.757], [-1.932, -3.869, 11.784], [-3.871, -9.67, 11.852], [-6.361, -2.693, 13.599], [-5.254, -5.033, 13.604], [-10.222, -9.664, 13.689], [-5.26, -9.673, 13.691], [-7.747, -0.346, 13.724], [-3.867, -7.382, 13.724], [-9.036, -7.38, 13.741], [-2.577, -0.349, 13.74], [-6.44, -7.369, 13.754], [-5.174, -0.356, 13.754], [-1.296, -2.622, 13.756], [-2.58, -5.111, 13.754], [-7.766, -5.1, 13.781], [-3.847, -2.631, 13.783], [-7.742, -9.668, 13.79], [-7.726, -2.712, 15.808], [-3.887, -5.018, 15.808], [-6.442, -0.408, 15.818], [-1.3, -0.343, 15.819], [-5.172, -7.322, 15.82], [-3.872, -9.668, 15.822], [-2.574, -7.387, 15.82], [-6.419, -5.053, 15.837], [-5.194, -2.678, 15.836], [-9.044, -5.005, 15.854], [-2.568, -2.725, 15.854], [-3.871, -0.375, 15.881], [-7.742, -7.354, 15.883], [-9.055, -9.645, 15.888], [-6.427, -9.692, 15.888], [-4.536, -6.182, 17.921], [-8.404, -3.858, 17.925], [-4.542, -1.553, 17.934], [-4.537, -10.826, 17.923], [-8.404, -8.506, 17.954], [-7.072, -6.178, 17.938], [-3.21, -3.874, 17.926], [-7.078, -1.548, 17.92], [-7.081, -10.831, 17.953], [-3.209, -8.511, 17.926], [-9.68, -6.189, 17.935], [-5.807, -3.866, 17.946], [-1.935, -1.543, 17.934], [-9.683, -10.839, 17.949], [-5.802, -8.5, 17.95], [-3.874, -7.347, 20.02], [-7.744, -5.025, 20.02], [-3.872, -2.707, 20.018], [-7.742, -0.384, 20.015], [-7.742, -9.669, 20.028], [-9.053, -7.372, 20.035], [-5.18, -5.059, 20.03], [-1.312, -2.737, 20.025], [-5.178, -0.417, 20.028], [-5.176, -9.701, 20.03], [-2.567, -4.995, 20.026], [-6.437, -2.672, 20.026], [-2.56, -0.358, 20.032], [-10.305, -9.637, 20.032], [-6.436, -7.314, 20.035], [-9.052, -5.004, 22.121], [-5.183, -2.683, 22.119], [-1.306, -0.352, 22.124], [-9.05, -9.639, 22.127], [-5.18, -7.319, 22.132], [-2.569, -7.383, 22.134], [-6.435, -5.061, 22.13], [-2.565, -2.74, 22.123], [-6.433, -0.412, 22.122], [-6.429, -9.694, 22.126], [-7.742, -7.347, 22.14], [-3.874, -5.03, 22.138], [-7.742, -2.708, 22.132], [-3.872, -0.384, 22.132], [-3.873, -9.668, 22.141], [-4.536, -6.192, 24.234], [-8.398, -3.88, 24.211], [-4.533, -1.552, 24.204], [-4.543, -10.826, 24.229], [-8.414, -8.504, 24.221], [-7.072, -6.192, 24.233], [-3.201, -3.872, 24.222], [-7.078, -1.543, 24.213], [-7.083, -10.822, 24.206], [-3.208, -8.509, 24.243], [-9.676, -6.189, 24.221], [-5.805, -3.87, 24.218], [-1.934, -1.549, 24.204], [-9.683, -10.825, 24.213], [-5.807, -8.512, 24.228]]}, "structure_relaxed_in_r2scan": {"lattice_angstrom": [[-7.738, 0.0, 0.0], [-3.869, -11.608, 0.0], [3.777, 1.512, 40.942]], "species": ["Si", "Si", "V", "Si", "V", "Si", "V", "Si", "Si", "Si", "Si", "V", "V", "Si", "Si", "V", "Si", "V", "V", "Si", "Si", "Si", "Si", "Si", "V", "Si", "Si", "V", "Si", "Si", "Si", "P", "P", "P", "V", "P", "P", "P", "Al", "Al", "Al", "Al", "Al", "Al", "P", "P", "P", "P", "P", "P", "Al", "Al", "Al", "Al", "Al", "Al", "P", "P", "P", "P", "P", "P", "Al", "Al", "Al", "Al", "Al", "Al", "P", "P", "P", "P", "P", "P", "Al", "Al", "Al", "Al", "Al", "Al", "P", "P", "P", "P", "P", "P", "Al", "Al", "Al", "Al", "Al", "Al", "P", "P", "P", "P", "P", "P", "Al", "Al", "Al", "Al", "Al", "Al", "P", "P", "P", "P", "P", "P", "Al", "Al", "Al", "Al", "Al", "Al", "P", "P", "P", "P", "P", "P", "Al", "Al", "Al", "Al", "Al", "Al", "P", "P", "P", "P", "P", "V", "P", "Si", "Si", "Si", "Si", "V", "V", "Si", "Si", "Si", "Si", "Si", "Si", "V", "V", "V", "V", "V", "Si", "Si", "Si", "V", "Si", "Si", "Si", "Si", "Si", "V", "V", "Si", "Si", "Si", "Si", "Si", "Si", "Si", "Si", "Si", "Si", "Si", "Si", "V", "V", "V", "V", "V", "V", "V", "V", "V", "V", "Si", "Si", "Si", "Si", "Si", "Si", "Si", "Si", "Si", "Si", "Si", "Si", "Si", "Si", "Si", "Si", "Si", "Si", "Si", "Si", "V", "V", "V", "V", "V", "Si", "Si", "Si", "Si", "Si", "Si", "Si", "Si", "Si", "Si", "V", "V", "V", "V", "V"], "cartesian_positions_angstrom": [[-6.354, -1.851, -14.631], [-1.214, -1.921, -14.633], [-3.784, -11.17, -14.609], [-5.067, -4.238, -14.598], [-7.647, -4.213, -14.603], [-2.475, -4.185, -14.598], [-3.786, -1.902, -14.594], [-5.088, -8.883, -14.57], [-10.212, -8.829, -14.586], [-8.939, -6.57, -14.593], [-6.332, -6.509, -14.576], [-3.768, -6.528, -14.571], [-7.655, -8.855, -14.552], [-8.951, -11.216, -14.563], [-6.356, -11.156, -14.547], [-7.657, -1.871, -12.552], [-6.294, -4.2, -12.492], [-3.789, -8.907, -12.485], [-7.616, -6.54, -12.5], [-5.142, -1.939, -12.518], [-9.012, -4.182, -12.452], [-2.432, -1.909, -12.521], [-10.221, -11.199, -12.486], [-6.366, -8.942, -12.454], [-3.775, -4.179, -12.465], [-5.064, -6.485, -12.446], [-2.402, -6.458, -12.493], [-7.652, -11.252, -12.34], [-5.065, -11.246, -12.45], [-9.016, -8.915, -12.455], [-7.615, -3.972, -10.636], [-3.827, -1.822, -10.509], [-4.008, -5.698, -10.389], [-7.669, -9.65, -10.388], [-5.782, -7.7, -10.485], [-3.967, -9.464, -10.223], [-7.693, -1.801, -10.099], [-7.758, -6.206, -10.08], [-9.665, -9.614, -8.968], [-5.688, -1.859, -8.919], [-1.978, -1.95, -8.94], [-2.08, -5.888, -8.933], [-5.83, -9.819, -8.837], [-5.803, -5.618, -8.834], [-5.797, -7.731, -7.601], [-1.972, -3.905, -7.584], [-9.628, -11.541, -7.557], [-1.961, -0.08, -7.474], [-5.784, -3.754, -7.463], [-9.711, -7.756, -7.508], [-7.74, -7.731, -6.192], [-7.776, -3.86, -6.169], [-3.894, -7.753, -6.165], [-3.843, -3.871, -6.137], [-3.889, 0.01, -6.13], [0.034, -0.003, -6.173], [-7.738, -5.804, -4.788], [-7.738, -1.935, -4.788], [-3.869, -5.804, -4.788], [-3.869, -1.935, -4.788], [-7.738, -9.673, -4.788], [-3.869, -9.673, -4.788], [-5.804, -9.673, -3.42], [-5.804, -5.804, -3.42], [-9.673, -9.673, -3.42], [-1.935, -5.804, -3.42], [-1.935, -1.935, -3.42], [-5.804, -1.935, -3.42], [-5.804, -7.738, -2.052], [-5.804, -3.869, -2.052], [-9.673, -7.738, -2.052], [-1.935, -3.869, -2.052], [-1.935, 0.0, -2.052], [-5.804, 0.0, -2.052], [-3.869, -11.608, -0.684], [-3.869, -7.738, -0.684], [-7.738, -11.608, -0.684], [-7.738, -7.738, -0.684], [-7.738, -3.869, -0.684], [-3.869, -3.869, -0.684], [-3.869, -9.673, 0.684], [-3.869, -5.804, 0.684], [-7.738, -9.673, 0.684], [-7.738, -5.804, 0.684], [-7.738, -1.935, 0.684], [-3.869, -1.935, 0.684], [-5.804, -1.935, 2.052], [-9.673, -9.673, 2.052], [-1.935, -1.935, 2.052], [-5.804, -9.673, 2.052], [-5.804, -5.804, 2.052], [-1.935, -5.804, 2.052], [-9.673, -11.608, 3.42], [-9.673, -7.738, 3.42], [-5.804, -11.608, 3.42], [-5.804, -7.738, 3.42], [-5.804, -3.869, 3.42], [-1.935, -3.869, 3.42], [-3.869, -3.869, 4.788], [-7.738, -11.608, 4.788], [-7.738, -3.869, 4.788], [-3.869, -11.608, 4.788], [-3.869, -7.738, 4.788], [-7.738, -7.738, 4.788], [-3.852, -1.92, 6.157], [-7.738, -9.673, 6.194], [-7.753, -1.936, 6.145], [-3.869, -9.673, 6.16], [-3.854, -5.802, 6.145], [-7.756, -5.818, 6.158], [-5.797, -5.877, 7.477], [-5.81, -1.858, 7.477], [-1.944, -5.824, 7.552], [-1.925, -1.911, 7.551], [-9.695, -9.691, 7.563], [-5.782, -9.652, 7.563], [-5.804, -3.867, 8.716], [-5.721, -11.596, 8.914], [-9.756, -7.747, 8.915], [-1.935, -3.867, 8.914], [-5.816, -0.02, 8.96], [-5.791, -7.715, 8.96], [-7.611, -3.863, 10.135], [-3.997, -3.87, 10.135], [-3.804, -0.041, 10.239], [-7.804, -7.69, 10.239], [-3.881, -7.685, 10.402], [-7.726, -0.047, 10.402], [-7.739, -9.669, 11.474], [-3.584, -2.04, 11.497], [-8.026, -5.692, 11.498], [-3.816, -5.671, 11.738], [-7.792, -2.062, 11.738], [-1.935, -3.866, 11.789], [-3.87, -9.67, 11.836], [-6.357, -2.678, 13.6], [-5.252, -5.049, 13.602], [-10.246, -9.674, 13.702], [-5.234, -9.661, 13.702], [-7.74, -0.335, 13.7], [-3.87, -7.393, 13.7], [-9.006, -7.414, 13.739], [-2.606, -0.314, 13.737], [-6.462, -7.394, 13.737], [-5.146, -0.335, 13.736], [-1.299, -2.592, 13.732], [-2.573, -5.135, 13.734], [-7.778, -5.08, 13.747], [-3.833, -2.65, 13.745], [-7.74, -9.668, 13.728], [-7.72, -2.722, 15.788], [-3.89, -5.006, 15.791], [-6.424, -0.422, 15.814], [-1.298, -0.335, 15.818], [-5.186, -7.306, 15.816], [-3.87, -9.667, 15.808], [-2.575, -7.393, 15.818], [-6.434, -5.063, 15.832], [-5.176, -2.665, 15.831], [-9.046, -5.0, 15.85], [-2.565, -2.728, 15.85], [-3.862, -0.393, 15.886], [-7.748, -7.335, 15.887], [-9.044, -9.64, 15.876], [-6.434, -9.695, 15.876], [-4.528, -6.187, 17.925], [-8.4, -3.859, 17.926], [-4.544, -1.549, 17.945], [-4.532, -10.828, 17.93], [-8.406, -8.513, 17.96], [-7.066, -6.179, 17.947], [-3.208, -3.869, 17.926], [-7.083, -1.541, 17.921], [-7.074, -10.822, 17.958], [-3.209, -8.508, 17.931], [-9.672, -6.192, 17.932], [-5.804, -3.864, 17.929], [-1.937, -1.537, 17.931], [-9.681, -10.838, 17.946], [-5.799, -8.497, 17.947], [-3.871, -7.344, 20.038], [-7.742, -5.023, 20.037], [-3.868, -2.705, 20.035], [-7.739, -0.384, 20.034], [-7.74, -9.668, 20.048], [-9.055, -7.378, 20.042], [-5.18, -5.058, 20.03], [-1.311, -2.738, 20.031], [-5.182, -0.417, 20.036], [-5.178, -9.702, 20.035], [-2.559, -4.988, 20.032], [-6.43, -2.669, 20.026], [-2.556, -0.351, 20.038], [-10.302, -9.633, 20.037], [-6.428, -7.312, 20.039], [-9.051, -4.998, 22.154], [-5.183, -2.672, 22.146], [-1.306, -0.341, 22.15], [-9.054, -9.632, 22.153], [-5.18, -7.313, 22.155], [-2.564, -7.379, 22.16], [-6.428, -5.063, 22.15], [-2.557, -2.74, 22.15], [-6.431, -0.416, 22.151], [-6.425, -9.695, 22.151], [-7.74, -7.345, 22.152], [-3.87, -5.026, 22.15], [-7.738, -2.708, 22.148], [-3.871, -0.381, 22.146], [-3.87, -9.663, 22.155], [-4.534, -6.192, 24.258], [-8.398, -3.87, 24.249], [-4.53, -1.55, 24.237], [-4.538, -10.822, 24.254], [-8.413, -8.499, 24.251], [-7.069, -6.186, 24.258], [-3.202, -3.87, 24.254], [-7.081, -1.542, 24.244], [-7.077, -10.821, 24.238], [-3.207, -8.508, 24.27], [-9.673, -6.186, 24.264], [-5.802, -3.87, 24.249], [-1.935, -1.542, 24.239], [-9.68, -10.82, 24.248], [-5.804, -8.506, 24.259]]}}, {"contact_face": "(10-10)", "contact_strains_percent": [5.1, -0.6], "area_angstrom2": 89.8, "formula": "Al48P53Si53V27", "electron_barrier_eV": 0.76, "hole_barrier_eV": 1.5, "interface_energy_J_per_m2": 1.74, "rough_electron_barriers_at_the_semiconductors_upper_and_lower_faces_from_the_field_in_its_middle_eV": [0.55, 0.97], "k_mesh": [4, 2, 1], "largest_force_eV_per_angstrom": 0.037, "relaxation_settled": true, "thickest_mixed_layer_angstrom": 0.0, "contact_atoms": 80, "contact_atoms_over_3.6_angstrom_from_the_semiconductors": 49, "structure_from_the_learned_potential": {"lattice_angstrom": [[7.738, 0.0, 0.0], [0.0, 11.608, 0.0], [1.305, -1.931, 35.262]], "species": ["Si", "Si", "Si", "Si", "Si", "Si", "V", "V", "V", "Si", "Si", "Si", "Si", "Si", "Si", "Si", "Si", "Si", "V", "V", "V", "V", "V", "V", "Si", "Si", "Si", "P", "P", "P", "P", "P", "Al", "Al", "Al", "Al", "Al", "Al", "P", "P", "P", "P", "P", "P", "Al", "Al", "Al", "Al", "Al", "Al", "P", "P", "P", "P", "P", "P", "Al", "Al", "Al", "Al", "Al", "Al", "P", "P", "P", "P", "P", "P", "Al", "Al", "Al", "Al", "Al", "Al", "P", "P", "P", "P", "P", "P", "Al", "Al", "Al", "Al", "Al", "Al", "P", "P", "P", "P", "P", "P", "Al", "Al", "Al", "Al", "Al", "Al", "P", "P", "P", "P", "P", "P", "Al", "Al", "Al", "Al", "Al", "Al", "P", "P", "P", "P", "P", "P", "Al", "Al", "Al", "Al", "Al", "Al", "P", "P", "P", "P", "P", "P", "Si", "Si", "Si", "Si", "Si", "V", "V", "V", "Si", "Si", "Si", "Si", "Si", "Si", "Si", "Si", "Si", "V", "V", "V", "V", "V", "V", "Si", "Si", "Si", "Si", "Si", "Si", "Si", "Si", "Si", "V", "V", "V", "Si", "Si", "Si", "Si", "Si", "Si", "Si", "Si", "Si", "V", "V", "V", "V", "V", "V", "Si", "Si", "Si"], "cartesian_positions_angstrom": [[0.798, 3.591, -14.45], [3.031, 8.022, -14.446], [0.443, 0.273, -14.428], [3.387, 11.324, -14.427], [5.972, 7.463, -14.45], [5.604, 4.143, -14.443], [0.633, 7.759, -13.779], [3.199, 3.848, -13.765], [5.785, 11.604, -13.735], [4.246, 6.125, -13.272], [7.314, 5.482, -13.235], [2.105, 1.622, -13.121], [1.727, 9.984, -13.12], [6.869, 2.255, -13.084], [4.704, 9.345, -13.078], [4.514, 1.92, -12.554], [7.065, 9.668, -12.548], [1.9, 5.809, -12.525], [0.802, 3.629, -11.907], [0.464, 0.271, -11.878], [3.061, 7.939, -11.885], [3.369, 11.328, -11.876], [5.926, 7.185, -11.902], [5.596, 4.438, -11.895], [3.188, 3.786, -11.244], [0.637, 7.814, -11.225], [7.568, 5.563, -10.504], [4.018, 6.025, -10.418], [3.866, 9.622, -10.262], [7.75, 1.982, -10.258], [3.888, 1.63, -10.25], [7.731, 9.977, -10.249], [1.908, 5.812, -9.058], [1.899, 1.899, -8.892], [1.978, 9.716, -8.894], [5.78, 9.71, -8.893], [5.838, 1.894, -8.891], [5.792, 5.802, -8.824], [1.958, 3.898, -7.594], [1.922, 7.72, -7.59], [5.766, 3.838, -7.52], [5.83, 7.766, -7.522], [1.937, 0.003, -7.472], [5.804, 11.606, -7.492], [3.87, 0.003, -6.132], [3.842, 3.87, -6.151], [3.857, 7.739, -6.177], [0.002, -0.003, -6.132], [0.013, 3.873, -6.183], [0.025, 7.736, -6.157], [3.869, 1.935, -4.788], [3.869, 5.804, -4.788], [3.869, 9.673, -4.788], [0.0, 1.935, -4.788], [0.0, 5.804, -4.788], [0.0, 9.673, -4.788], [5.804, 9.673, -3.42], [5.804, 1.935, -3.42], [5.804, 5.804, -3.42], [1.935, 9.673, -3.42], [1.935, 1.935, -3.42], [1.935, 5.804, -3.42], [5.804, 11.608, -2.052], [5.804, 3.869, -2.052], [5.804, 7.738, -2.052], [1.935, 11.608, -2.052], [1.935, 3.869, -2.052], [1.935, 7.738, -2.052], [0.0, 7.738, -0.684], [0.0, 0.0, -0.684], [0.0, 3.869, -0.684], [3.869, 7.738, -0.684], [3.869, 0.0, -0.684], [3.869, 3.869, -0.684], [0.0, 9.673, 0.684], [0.0, 1.935, 0.684], [0.0, 5.804, 0.684], [3.869, 9.673, 0.684], [3.869, 1.935, 0.684], [3.869, 5.804, 0.684], [1.935, 5.804, 2.052], [1.935, 9.673, 2.052], [1.935, 1.935, 2.052], [5.804, 5.804, 2.052], [5.804, 9.673, 2.052], [5.804, 1.935, 2.052], [1.935, 7.738, 3.42], [1.935, 11.608, 3.42], [1.935, 3.869, 3.42], [5.804, 7.738, 3.42], [5.804, 11.608, 3.42], [5.804, 3.869, 3.42], [3.869, 3.869, 4.788], [3.869, 7.738, 4.788], [3.869, 0.0, 4.788], [7.738, 3.869, 4.788], [7.738, 7.738, 4.788], [7.738, 0.0, 4.788], [3.888, 5.806, 6.166], [3.876, 9.664, 6.164], [3.879, 1.946, 6.164], [7.718, 5.802, 6.166], [7.728, 9.661, 6.164], [7.731, 1.943, 6.164], [1.934, 5.804, 7.487], [1.933, 9.651, 7.506], [1.935, 1.956, 7.507], [5.802, 9.628, 7.541], [5.806, 1.976, 7.542], [5.803, 5.802, 7.571], [1.934, 11.606, 8.837], [5.804, 11.605, 8.855], [1.909, 7.712, 8.881], [1.961, 3.895, 8.881], [5.79, 7.723, 8.997], [5.816, 3.882, 8.998], [3.871, 11.581, 10.188], [7.737, 0.021, 10.188], [0.077, 4.024, 10.296], [3.791, 7.583, 10.298], [0.039, 7.726, 10.334], [3.83, 3.881, 10.337], [0.288, 1.991, 11.528], [3.576, 9.614, 11.534], [3.885, 1.853, 11.59], [7.71, 9.749, 11.594], [0.167, 5.86, 11.813], [3.7, 5.746, 11.817], [5.805, 5.807, 12.796], [2.072, 1.228, 12.847], [1.789, 10.375, 12.852], [4.963, 9.712, 13.239], [6.634, 1.904, 13.231], [1.93, 5.805, 13.688], [7.187, 9.75, 13.88], [4.409, 1.854, 13.876], [6.037, 7.583, 14.28], [5.566, 4.023, 14.27], [0.813, 3.712, 14.365], [3.051, 7.898, 14.378], [0.405, 0.318, 14.459], [3.456, 11.289, 14.467], [0.636, 7.683, 14.876], [3.231, 3.928, 14.878], [5.802, -0.001, 14.93], [2.171, 1.64, 15.557], [1.689, 9.965, 15.565], [4.698, 9.316, 15.634], [6.9, 2.291, 15.622], [7.277, 5.508, 15.645], [4.325, 6.11, 15.657], [1.931, 5.81, 16.303], [7.077, 9.67, 16.412], [4.52, 1.941, 16.403], [6.007, 7.446, 16.934], [0.831, 3.624, 16.931], [3.395, 11.308, 16.973], [5.597, 4.169, 16.919], [0.463, 0.297, 16.969], [3.032, 7.988, 16.955], [0.642, 7.742, 17.587], [3.218, 3.869, 17.574], [5.797, -0.0, 17.616], [4.305, 6.137, 18.187], [6.87, 2.283, 18.176], [1.705, 9.997, 18.194], [7.311, 5.475, 18.177], [2.152, 1.616, 18.183], [4.727, 9.328, 18.199], [7.086, 9.676, 18.923], [1.937, 5.806, 18.875], [4.514, 1.934, 18.903], [6.016, 7.441, 19.534], [0.852, 3.565, 19.479], [3.416, 11.301, 19.522], [3.013, 8.039, 19.526], [5.59, 4.18, 19.485], [0.43, 0.306, 19.523], [0.643, 7.737, 20.208], [3.217, 3.877, 20.212], [5.795, 0.004, 20.209]]}, "structure_relaxed_in_r2scan": {"lattice_angstrom": [[7.738, 0.0, 0.0], [0.0, 11.608, 0.0], [1.302, -1.931, 35.327]], "species": ["Si", "Si", "Si", "Si", "Si", "Si", "V", "V", "V", "Si", "Si", "Si", "Si", "Si", "Si", "Si", "Si", "Si", "V", "V", "V", "V", "V", "V", "Si", "Si", "Si", "P", "P", "P", "P", "P", "Al", "Al", "Al", "Al", "Al", "Al", "P", "P", "P", "P", "P", "P", "Al", "Al", "Al", "Al", "Al", "Al", "P", "P", "P", "P", "P", "P", "Al", "Al", "Al", "Al", "Al", "Al", "P", "P", "P", "P", "P", "P", "Al", "Al", "Al", "Al", "Al", "Al", "P", "P", "P", "P", "P", "P", "Al", "Al", "Al", "Al", "Al", "Al", "P", "P", "P", "P", "P", "P", "Al", "Al", "Al", "Al", "Al", "Al", "P", "P", "P", "P", "P", "P", "Al", "Al", "Al", "Al", "Al", "Al", "P", "P", "P", "P", "P", "P", "Al", "Al", "Al", "Al", "Al", "Al", "P", "P", "P", "P", "P", "P", "Si", "Si", "Si", "Si", "Si", "V", "V", "V", "Si", "Si", "Si", "Si", "Si", "Si", "Si", "Si", "Si", "V", "V", "V", "V", "V", "V", "Si", "Si", "Si", "Si", "Si", "Si", "Si", "Si", "Si", "V", "V", "V", "Si", "Si", "Si", "Si", "Si", "Si", "Si", "Si", "Si", "V", "V", "V", "V", "V", "V", "Si", "Si", "Si"], "cartesian_positions_angstrom": [[0.8, 3.585, -14.475], [3.026, 8.034, -14.459], [0.461, 0.267, -14.446], [3.371, 11.336, -14.444], [5.963, 7.446, -14.482], [5.607, 4.169, -14.488], [0.623, 7.759, -13.824], [3.205, 3.85, -13.804], [5.782, 11.608, -13.742], [4.229, 6.108, -13.293], [7.318, 5.491, -13.256], [2.098, 1.62, -13.114], [1.73, 9.995, -13.107], [6.845, 2.275, -13.128], [4.721, 9.331, -13.112], [4.498, 1.926, -12.591], [7.077, 9.665, -12.589], [1.895, 5.809, -12.589], [0.781, 3.629, -11.947], [0.39, 0.274, -11.922], [3.082, 7.944, -11.911], [3.448, 11.339, -11.916], [5.916, 7.206, -11.935], [5.602, 4.403, -11.931], [3.152, 3.842, -11.257], [0.654, 7.781, -11.259], [7.585, 5.56, -10.521], [3.986, 5.998, -10.418], [3.814, 9.624, -10.258], [7.808, 1.992, -10.251], [3.901, 1.692, -10.246], [7.723, 9.944, -10.252], [1.892, 5.8, -9.039], [1.932, 1.905, -8.858], [1.944, 9.703, -8.864], [5.748, 9.701, -8.917], [5.878, 1.91, -8.913], [5.796, 5.8, -8.859], [1.964, 3.899, -7.568], [1.912, 7.708, -7.574], [5.784, 3.845, -7.529], [5.809, 7.76, -7.537], [1.939, -0.001, -7.466], [5.806, 11.608, -7.519], [3.881, 0.002, -6.141], [3.86, 3.87, -6.157], [3.851, 7.738, -6.182], [-0.006, -0.002, -6.142], [0.015, 3.871, -6.185], [0.005, 7.736, -6.166], [3.869, 1.935, -4.788], [3.869, 5.804, -4.788], [3.869, 9.673, -4.788], [0.0, 1.935, -4.788], [0.0, 5.804, -4.788], [0.0, 9.673, -4.788], [5.804, 9.673, -3.42], [5.804, 1.935, -3.42], [5.804, 5.804, -3.42], [1.935, 9.673, -3.42], [1.935, 1.935, -3.42], [1.935, 5.804, -3.42], [5.804, 11.608, -2.052], [5.804, 3.869, -2.052], [5.804, 7.738, -2.052], [1.935, 11.608, -2.052], [1.935, 3.869, -2.052], [1.935, 7.738, -2.052], [0.0, 7.738, -0.684], [0.0, 0.0, -0.684], [0.0, 3.869, -0.684], [3.869, 7.738, -0.684], [3.869, 0.0, -0.684], [3.869, 3.869, -0.684], [0.0, 9.673, 0.684], [0.0, 1.935, 0.684], [0.0, 5.804, 0.684], [3.869, 9.673, 0.684], [3.869, 1.935, 0.684], [3.869, 5.804, 0.684], [1.935, 5.804, 2.052], [1.935, 9.673, 2.052], [1.935, 1.935, 2.052], [5.804, 5.804, 2.052], [5.804, 9.673, 2.052], [5.804, 1.935, 2.052], [1.935, 7.738, 3.42], [1.935, 11.608, 3.42], [1.935, 3.869, 3.42], [5.804, 7.738, 3.42], [5.804, 11.608, 3.42], [5.804, 3.869, 3.42], [3.869, 3.869, 4.788], [3.869, 7.738, 4.788], [3.869, 0.0, 4.788], [7.738, 3.869, 4.788], [7.738, 7.738, 4.788], [7.738, 0.0, 4.788], [3.885, 5.807, 6.164], [3.87, 9.664, 6.162], [3.879, 1.946, 6.162], [7.718, 5.802, 6.164], [7.724, 9.662, 6.161], [7.733, 1.943, 6.162], [1.932, 5.806, 7.494], [1.927, 9.651, 7.511], [1.938, 1.958, 7.513], [5.797, 9.638, 7.543], [5.807, 1.972, 7.544], [5.802, 5.805, 7.572], [1.931, 11.608, 8.836], [5.8, 11.608, 8.858], [1.893, 7.711, 8.889], [1.967, 3.901, 8.888], [5.779, 7.728, 8.983], [5.82, 3.883, 8.983], [3.862, 11.576, 10.196], [7.738, 0.033, 10.194], [0.073, 4.031, 10.291], [3.787, 7.582, 10.292], [0.013, 7.711, 10.337], [3.847, 3.904, 10.337], [0.278, 2.001, 11.526], [3.58, 9.61, 11.532], [3.888, 1.864, 11.577], [7.705, 9.749, 11.583], [0.14, 5.855, 11.824], [3.713, 5.759, 11.825], [5.796, 5.812, 12.817], [2.072, 1.201, 12.795], [1.784, 10.413, 12.798], [4.987, 9.707, 13.242], [6.606, 1.9, 13.23], [1.925, 5.811, 13.723], [7.215, 9.774, 13.904], [4.378, 1.838, 13.896], [6.018, 7.612, 14.335], [5.577, 4.002, 14.321], [0.76, 3.732, 14.346], [3.1, 7.884, 14.358], [0.393, 0.358, 14.452], [3.461, 11.255, 14.455], [0.653, 7.66, 14.915], [3.204, 3.965, 14.904], [5.796, 0.002, 14.939], [2.217, 1.632, 15.534], [1.642, 9.984, 15.545], [4.688, 9.321, 15.643], [6.901, 2.298, 15.627], [7.25, 5.523, 15.685], [4.348, 6.103, 15.69], [1.931, 5.813, 16.32], [7.062, 9.684, 16.443], [4.531, 1.932, 16.428], [6.001, 7.466, 16.98], [0.831, 3.642, 16.942], [3.401, 11.313, 16.976], [5.591, 4.154, 16.953], [0.452, 0.299, 16.969], [3.026, 7.981, 16.971], [0.644, 7.735, 17.604], [3.214, 3.886, 17.598], [5.798, 0.003, 17.656], [4.298, 6.143, 18.232], [6.868, 2.276, 18.206], [1.693, 9.994, 18.222], [7.305, 5.473, 18.217], [2.153, 1.625, 18.201], [4.721, 9.345, 18.238], [7.08, 9.676, 18.96], [1.929, 5.816, 18.907], [4.51, 1.936, 18.928], [6.003, 7.446, 19.563], [0.855, 3.565, 19.501], [3.413, 11.303, 19.55], [3.014, 8.041, 19.561], [5.582, 4.182, 19.51], [0.432, 0.319, 19.534], [0.64, 7.728, 20.23], [3.215, 3.88, 20.23], [5.792, 0.016, 20.241]]}}, {"contact_face": "(10-10)", "contact_strains_percent": [5.1, -0.6], "area_angstrom2": 89.8, "formula": "Al48P54Si66V37", "electron_barrier_eV": 0.76, "hole_barrier_eV": 1.5, "interface_energy_J_per_m2": 1.82, "rough_electron_barriers_at_the_semiconductors_upper_and_lower_faces_from_the_field_in_its_middle_eV": [1.07, 0.45], "k_mesh": [4, 2, 1], "largest_force_eV_per_angstrom": 0.052, "relaxation_settled": true, "thickest_mixed_layer_angstrom": 0.0, "contact_atoms": 103, "contact_atoms_over_3.6_angstrom_from_the_semiconductors": 69, "structure_from_the_learned_potential": {"lattice_angstrom": [[7.738, 0.0, 0.0], [0.0, 11.608, 0.0], [3.508, -3.94, 38.153]], "species": ["Si", "Si", "Si", "V", "V", "V", "V", "V", "V", "Si", "Si", "Si", "Si", "Si", "Si", "Si", "Si", "Si", "V", "V", "V", "Si", "Si", "Si", "V", "P", "P", "P", "P", "P", "P", "Al", "Al", "Al", "Al", "Al", "Al", "P", "P", "P", "P", "P", "P", "Al", "Al", "Al", "Al", "Al", "Al", "P", "P", "P", "P", "P", "P", "Al", "Al", "Al", "Al", "Al", "Al", "P", "P", "P", "P", "P", "P", "Al", "Al", "Al", "Al", "Al", "Al", "P", "P", "P", "P", "P", "P", "Al", "Al", "Al", "Al", "Al", "Al", "P", "P", "P", "P", "P", "P", "Al", "Al", "Al", "Al", "Al", "Al", "P", "P", "P", "P", "P", "P", "Al", "Al", "Al", "Al", "Al", "Al", "P", "P", "P", "P", "P", "P", "Al", "Al", "Al", "Al", "Al", "Al", "P", "P", "P", "P", "P", "P", "V", "V", "V", "V", "V", "V", "Si", "Si", "Si", "Si", "Si", "Si", "Si", "Si", "Si", "V", "V", "V", "Si", "Si", "Si", "Si", "Si", "Si", "Si", "Si", "Si", "V", "V", "V", "V", "V", "V", "Si", "Si", "Si", "Si", "Si", "Si", "Si", "Si", "Si", "V", "V", "V", "Si", "Si", "Si", "Si", "Si", "Si", "Si", "Si", "Si", "V", "V", "V", "V", "V", "V", "Si", "Si", "Si", "Si", "Si", "Si", "Si", "Si", "Si", "V", "V", "V", "Si", "Si", "Si", "Si", "Si", "Si"], "cartesian_positions_angstrom": [[4.862, 3.957, -14.6], [7.403, 7.773, -14.568], [2.295, 0.057, -14.563], [2.456, 4.246, -13.907], [2.043, 7.479, -13.884], [4.641, 11.383, -13.864], [5.024, 8.063, -13.833], [7.26, 3.619, -13.777], [7.676, 0.32, -13.768], [3.59, 2.084, -13.298], [0.996, 9.655, -13.131], [6.088, 5.846, -13.135], [3.392, 9.451, -12.703], [3.67, 6.052, -12.701], [0.765, 5.681, -12.695], [1.273, 2.208, -12.633], [6.311, 9.961, -12.633], [5.868, 1.766, -12.624], [4.734, 3.928, -12.027], [2.755, 0.136, -11.979], [7.346, 7.795, -11.966], [4.981, 7.892, -11.319], [7.042, 3.794, -11.271], [0.501, 0.028, -11.256], [5.805, 0.035, -10.982], [3.913, 1.934, -10.504], [4.001, 5.82, -10.383], [3.905, 9.912, -10.359], [0.153, 5.868, -10.338], [7.626, 9.569, -10.216], [7.57, 1.918, -9.987], [5.913, 5.795, -8.974], [2.061, 5.817, -8.954], [2.028, 1.9, -8.969], [1.93, 9.712, -8.934], [5.573, 1.923, -8.764], [5.775, 9.67, -8.77], [1.97, 3.871, -7.595], [1.972, 7.749, -7.579], [1.932, 0.008, -7.541], [5.806, 7.689, -7.523], [5.784, 3.911, -7.523], [5.758, 11.598, -7.428], [3.819, -0.008, -6.106], [3.856, 3.883, -6.148], [3.87, 7.732, -6.146], [0.01, 0.006, -6.134], [0.024, 3.866, -6.179], [0.032, 7.738, -6.164], [3.869, 1.935, -4.788], [3.869, 5.804, -4.788], [3.869, 9.673, -4.788], [0.0, 1.935, -4.788], [0.0, 5.804, -4.788], [0.0, 9.673, -4.788], [5.804, 9.673, -3.42], [5.804, 1.935, -3.42], [5.804, 5.804, -3.42], [1.935, 9.673, -3.42], [1.935, 1.935, -3.42], [1.935, 5.804, -3.42], [5.804, 11.608, -2.052], [5.804, 3.869, -2.052], [5.804, 7.738, -2.052], [1.935, 11.608, -2.052], [1.935, 3.869, -2.052], [1.935, 7.738, -2.052], [0.0, 7.738, -0.684], [0.0, 0.0, -0.684], [0.0, 3.869, -0.684], [3.869, 7.738, -0.684], [3.869, 0.0, -0.684], [3.869, 3.869, -0.684], [0.0, 9.673, 0.684], [0.0, 1.935, 0.684], [0.0, 5.804, 0.684], [3.869, 9.673, 0.684], [3.869, 1.935, 0.684], [3.869, 5.804, 0.684], [1.935, 5.804, 2.052], [1.935, 9.673, 2.052], [1.935, 1.935, 2.052], [5.804, 5.804, 2.052], [5.804, 9.673, 2.052], [5.804, 1.935, 2.052], [1.935, 7.738, 3.42], [1.935, 11.608, 3.42], [1.935, 3.869, 3.42], [5.804, 7.738, 3.42], [5.804, 11.608, 3.42], [5.804, 3.869, 3.42], [3.869, 3.869, 4.788], [3.869, 7.738, 4.788], [3.869, 0.0, 4.788], [7.738, 3.869, 4.788], [7.738, 7.738, 4.788], [7.738, 0.0, 4.788], [3.845, 5.793, 6.161], [3.857, 9.698, 6.147], [3.849, 1.929, 6.174], [7.754, 5.779, 6.147], [7.764, 9.683, 6.162], [7.753, 1.939, 6.174], [5.811, 5.797, 7.473], [5.8, 9.683, 7.476], [5.801, 1.936, 7.529], [1.954, 9.757, 7.564], [1.918, 5.717, 7.566], [1.931, 1.934, 7.597], [1.945, 7.737, 8.766], [5.806, 7.739, 8.818], [5.818, 3.905, 8.881], [5.783, 11.577, 8.885], [1.864, 0.06, 9.066], [1.993, 3.806, 9.07], [7.73, 7.924, 10.151], [3.895, 7.553, 10.167], [3.914, 0.063, 10.397], [7.68, 3.798, 10.399], [3.99, 3.767, 10.48], [7.608, 0.094, 10.486], [5.785, 1.932, 11.044], [3.231, 9.508, 11.153], [0.61, 5.968, 11.158], [7.138, 9.671, 11.831], [4.457, 5.784, 11.834], [1.923, 1.916, 12.126], [4.191, 1.663, 12.63], [7.387, 2.176, 12.628], [4.806, 9.965, 12.762], [6.784, 5.472, 12.764], [1.662, 9.333, 12.804], [2.186, 6.109, 12.805], [5.795, 7.72, 13.216], [0.654, 11.572, 13.238], [3.191, 3.871, 13.24], [6.01, 0.35, 13.904], [5.572, 3.487, 13.908], [3.002, 11.237, 13.934], [0.847, 4.207, 13.935], [0.4, 7.366, 13.965], [3.449, 8.079, 13.967], [4.493, 5.783, 14.469], [7.087, 9.658, 14.468], [1.919, 1.918, 14.56], [4.308, 1.645, 15.218], [7.27, 2.19, 15.219], [6.887, 5.497, 15.258], [4.694, 9.948, 15.263], [1.742, 9.378, 15.274], [2.1, 6.066, 15.276], [5.789, 7.721, 15.784], [0.626, 11.599, 15.795], [3.213, 3.845, 15.798], [2.989, 11.294, 16.536], [5.572, 3.546, 16.508], [0.402, 7.423, 16.547], [3.439, 8.02, 16.549], [6.004, 0.286, 16.509], [0.851, 4.145, 16.535], [4.501, 5.78, 17.155], [7.078, 9.662, 17.152], [1.919, 1.917, 17.168], [4.706, 9.989, 17.852], [7.285, 2.247, 17.837], [2.132, 6.122, 17.859], [1.71, 9.321, 17.863], [4.289, 1.587, 17.841], [6.872, 5.455, 17.847], [5.788, 7.72, 18.442], [0.626, 11.589, 18.439], [3.208, 3.851, 18.442], [3.019, 11.323, 19.108], [5.598, 3.582, 19.091], [0.44, 7.45, 19.108], [3.402, 7.994, 19.117], [5.975, 0.257, 19.093], [0.816, 4.119, 19.099], [7.078, 9.657, 19.696], [1.914, 1.919, 19.704], [4.497, 5.786, 19.709], [4.281, 1.614, 20.401], [6.867, 5.482, 20.407], [1.715, 9.348, 20.428], [4.705, 9.957, 20.422], [7.281, 2.222, 20.398], [2.133, 6.092, 20.421], [5.79, 7.719, 21.043], [0.631, 11.592, 21.027], [3.204, 3.854, 21.038], [6.002, 0.31, 21.707], [0.845, 4.178, 21.723], [3.431, 8.044, 21.754], [2.988, 11.263, 21.747], [5.558, 3.532, 21.716], [0.42, 7.394, 21.726], [7.082, 9.658, 22.301], [1.905, 1.914, 22.337], [4.502, 5.787, 22.361], [4.303, 1.653, 22.92], [6.903, 5.508, 22.927], [1.737, 9.383, 23.0], [4.684, 9.933, 22.983], [7.236, 2.198, 22.918], [2.114, 6.064, 22.982]]}, "structure_relaxed_in_r2scan": {"lattice_angstrom": [[7.738, 0.0, 0.0], [0.0, 11.608, 0.0], [3.518, -3.929, 38.193]], "species": ["Si", "Si", "Si", "V", "V", "V", "V", "V", "V", "Si", "Si", "Si", "Si", "Si", "Si", "Si", "Si", "Si", "V", "V", "V", "Si", "Si", "Si", "V", "P", "P", "P", "P", "P", "P", "Al", "Al", "Al", "Al", "Al", "Al", "P", "P", "P", "P", "P", "P", "Al", "Al", "Al", "Al", "Al", "Al", "P", "P", "P", "P", "P", "P", "Al", "Al", "Al", "Al", "Al", "Al", "P", "P", "P", "P", "P", "P", "Al", "Al", "Al", "Al", "Al", "Al", "P", "P", "P", "P", "P", "P", "Al", "Al", "Al", "Al", "Al", "Al", "P", "P", "P", "P", "P", "P", "Al", "Al", "Al", "Al", "Al", "Al", "P", "P", "P", "P", "P", "P", "Al", "Al", "Al", "Al", "Al", "Al", "P", "P", "P", "P", "P", "P", "Al", "Al", "Al", "Al", "Al", "Al", "P", "P", "P", "P", "P", "P", "V", "V", "V", "V", "V", "V", "Si", "Si", "Si", "Si", "Si", "Si", "Si", "Si", "Si", "V", "V", "V", "Si", "Si", "Si", "Si", "Si", "Si", "Si", "Si", "Si", "V", "V", "V", "V", "V", "V", "Si", "Si", "Si", "Si", "Si", "Si", "Si", "Si", "Si", "V", "V", "V", "Si", "Si", "Si", "Si", "Si", "Si", "Si", "Si", "Si", "V", "V", "V", "V", "V", "V", "Si", "Si", "Si", "Si", "Si", "Si", "Si", "Si", "Si", "V", "V", "V", "Si", "Si", "Si", "Si", "Si", "Si"], "cartesian_positions_angstrom": [[4.873, 3.941, -14.621], [7.39, 7.77, -14.6], [2.28, 0.048, -14.597], [2.473, 4.225, -13.905], [2.018, 7.48, -13.886], [4.624, 11.361, -13.859], [5.016, 8.047, -13.837], [7.271, 3.618, -13.802], [7.643, 0.312, -13.794], [3.579, 2.064, -13.324], [0.991, 9.66, -13.171], [6.084, 5.829, -13.116], [3.383, 9.404, -12.683], [3.635, 6.076, -12.667], [0.776, 5.636, -12.67], [1.26, 2.195, -12.66], [6.322, 9.925, -12.631], [5.859, 1.791, -12.646], [4.669, 3.923, -12.033], [2.807, 0.107, -12.0], [7.402, 7.775, -11.98], [5.011, 7.875, -11.337], [7.006, 3.819, -11.31], [0.539, 0.022, -11.294], [5.856, 0.05, -11.006], [3.91, 1.914, -10.5], [4.015, 5.808, -10.363], [3.921, 9.879, -10.352], [0.126, 5.867, -10.326], [7.626, 9.571, -10.241], [7.563, 1.929, -10.035], [5.908, 5.813, -8.955], [2.052, 5.812, -8.967], [2.009, 1.907, -8.983], [1.921, 9.696, -8.953], [5.571, 1.951, -8.776], [5.8, 9.674, -8.783], [1.973, 3.866, -7.594], [1.961, 7.743, -7.582], [1.934, 0.005, -7.559], [5.803, 7.707, -7.515], [5.789, 3.917, -7.516], [5.764, 11.613, -7.448], [3.823, -0.008, -6.126], [3.855, 3.882, -6.152], [3.859, 7.733, -6.155], [0.012, 0.006, -6.151], [0.031, 3.867, -6.184], [0.03, 7.739, -6.169], [3.869, 1.935, -4.788], [3.869, 5.804, -4.788], [3.869, 9.673, -4.788], [0.0, 1.935, -4.788], [0.0, 5.804, -4.788], [0.0, 9.673, -4.788], [5.804, 9.673, -3.42], [5.804, 1.935, -3.42], [5.804, 5.804, -3.42], [1.935, 9.673, -3.42], [1.935, 1.935, -3.42], [1.935, 5.804, -3.42], [5.804, 11.608, -2.052], [5.804, 3.869, -2.052], [5.804, 7.738, -2.052], [1.935, 11.608, -2.052], [1.935, 3.869, -2.052], [1.935, 7.738, -2.052], [0.0, 7.738, -0.684], [0.0, 0.0, -0.684], [0.0, 3.869, -0.684], [3.869, 7.738, -0.684], [3.869, 0.0, -0.684], [3.869, 3.869, -0.684], [0.0, 9.673, 0.684], [0.0, 1.935, 0.684], [0.0, 5.804, 0.684], [3.869, 9.673, 0.684], [3.869, 1.935, 0.684], [3.869, 5.804, 0.684], [1.935, 5.804, 2.052], [1.935, 9.673, 2.052], [1.935, 1.935, 2.052], [5.804, 5.804, 2.052], [5.804, 9.673, 2.052], [5.804, 1.935, 2.052], [1.935, 7.738, 3.42], [1.935, 11.608, 3.42], [1.935, 3.869, 3.42], [5.804, 7.738, 3.42], [5.804, 11.608, 3.42], [5.804, 3.869, 3.42], [3.869, 3.869, 4.788], [3.869, 7.738, 4.788], [3.869, 0.0, 4.788], [7.738, 3.869, 4.788], [7.738, 7.738, 4.788], [7.738, 0.0, 4.788], [3.85, 5.799, 6.158], [3.856, 9.692, 6.14], [3.852, 1.927, 6.168], [7.754, 5.786, 6.138], [7.758, 9.677, 6.159], [7.753, 1.941, 6.168], [5.817, 5.808, 7.477], [5.792, 9.671, 7.48], [5.802, 1.934, 7.523], [1.954, 9.748, 7.556], [1.916, 5.722, 7.555], [1.933, 1.931, 7.589], [1.936, 7.734, 8.774], [5.802, 7.738, 8.845], [5.797, 3.903, 8.86], [5.813, 11.576, 8.868], [1.872, 0.048, 9.049], [1.99, 3.813, 9.048], [7.742, 7.936, 10.18], [3.868, 7.533, 10.186], [3.934, 0.076, 10.37], [7.665, 3.776, 10.372], [3.978, 3.747, 10.493], [7.626, 0.116, 10.51], [5.775, 1.932, 11.033], [3.247, 9.522, 11.158], [0.591, 5.942, 11.159], [7.116, 9.683, 11.846], [4.462, 5.772, 11.844], [1.922, 1.928, 12.074], [4.189, 1.626, 12.656], [7.385, 2.212, 12.647], [4.824, 9.994, 12.742], [6.758, 5.452, 12.744], [1.626, 9.342, 12.774], [2.213, 6.107, 12.775], [5.791, 7.724, 13.233], [0.676, 11.611, 13.271], [3.161, 3.838, 13.271], [6.029, 0.362, 13.915], [5.547, 3.478, 13.914], [2.992, 11.239, 13.93], [0.845, 4.207, 13.928], [0.383, 7.34, 13.949], [3.457, 8.107, 13.949], [4.48, 5.791, 14.456], [7.098, 9.657, 14.456], [1.918, 1.92, 14.553], [4.312, 1.626, 15.222], [7.264, 2.212, 15.219], [6.876, 5.486, 15.247], [4.702, 9.961, 15.248], [1.74, 9.37, 15.264], [2.1, 6.078, 15.264], [5.789, 7.723, 15.793], [0.631, 11.602, 15.821], [3.207, 3.845, 15.821], [2.993, 11.3, 16.539], [5.57, 3.555, 16.519], [0.399, 7.416, 16.546], [3.442, 8.03, 16.545], [6.007, 0.283, 16.52], [0.845, 4.148, 16.54], [4.496, 5.787, 17.165], [7.081, 9.658, 17.163], [1.92, 1.92, 17.173], [4.717, 9.986, 17.854], [7.297, 2.248, 17.847], [2.141, 6.122, 17.865], [1.699, 9.324, 17.863], [4.28, 1.593, 17.847], [6.861, 5.46, 17.854], [5.79, 7.724, 18.445], [0.632, 11.592, 18.446], [3.205, 3.854, 18.445], [3.025, 11.323, 19.113], [5.598, 3.579, 19.106], [0.442, 7.444, 19.118], [3.401, 8.0, 19.124], [5.976, 0.259, 19.105], [0.812, 4.127, 19.112], [7.081, 9.658, 19.725], [1.917, 1.921, 19.724], [4.496, 5.785, 19.725], [4.295, 1.618, 20.424], [6.869, 5.485, 20.429], [1.728, 9.355, 20.447], [4.694, 9.952, 20.435], [7.278, 2.221, 20.423], [2.13, 6.1, 20.45], [5.789, 7.721, 21.049], [0.628, 11.594, 21.037], [3.209, 3.854, 21.046], [6.011, 0.31, 21.743], [0.854, 4.176, 21.742], [3.435, 8.044, 21.772], [2.983, 11.276, 21.754], [5.556, 3.534, 21.745], [0.409, 7.39, 21.756], [7.086, 9.655, 22.317], [1.909, 1.923, 22.358], [4.502, 5.792, 22.375], [4.3, 1.656, 22.966], [6.9, 5.517, 22.966], [1.732, 9.394, 23.014], [4.692, 9.919, 23.002], [7.247, 2.196, 22.963], [2.116, 6.068, 23.016]]}}], "notes_on_the_results": {"notes": ["in cells 1, 2 and 3 the two interfaces together are rich in the semiconductor's anions, as the search could choose among a face's endings and add atoms; a real contact with fewer to draw on could have another barrier", "the chemical potentials given are in the middle of the range that the two crystals allow; the search could add or remove atoms at those, as if from a reservoir, and the interface energy includes what that gained; had the two crystals been their only source, with pure elements left over, the same cells would give about 2.3 J/m², or less if those elements reacted in turn"]}, "run_times": ["structure search with the learned potential PET-MAD, 3 runs (181 to 225 atoms): 1,051 to 1,365 s each on 16 vCPUs (AMD EPYC, Intel Xeon).", "r²SCAN relaxation in our DFT code, 3 runs (181 to 225 atoms): 129 to 305 s each on 16 vCPUs (AMD EPYC).", "r²SCAN single point in our DFT code (225 atoms): 970 s on 16 vCPUs (AMD EPYC).", "r²SCAN single point in our DFT code, 2 runs (181 to 205 atoms): 82 to 148 s each on 16 vCPUs (AMD EPYC)."]}